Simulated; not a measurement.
{"series": "Scattering at ScAl(110), with one point defect in a cell", "what_changes": "the defect", "about": "These values are gathered from the members' own records, and the series may have further members that aren't given here. A pair of members is compared in the methods that have both. The methods disagree on it if two put it in opposite orders, each by more than any stated margin, and it's otherwise too close to tell if one is within that margin. Signs are counted likewise. A percentage is null where the mean size is within the margin. Agreement between methods doesn't show that they're right.", "quantities": [{"quantity": "drift_lost", "methods_and_checks": ["Plane-wave PAW DFT in the DFT code gave the probabilities with which the face reflects each Bloch state at the Fermi level of a half-infinite crystal into each other one. Boltzmann's equation then gave what that costs a current along the face, with the crystal's own band velocities and one mean free path for all states. Nothing is fitted. Structures were relaxed in r²SCAN (with rVV10 under a sheet), in cells about 1 nm wide, but for steps and ordered layers. A learned potential first relaxed any defects and roughness, and annealed or melted any cover that was laid at random, which may have ordered. All methods share those structures. Faces and their endings were chosen by their geometry, and not by their energies. drift_lost is 0 for a face that keeps every electron's velocity along it, and 1 for a diffuse one, and it passes 1 where electrons are turned back. One minus it is the specularity that gives a thick film the same resistivity under Fuchs' boundary condition on this crystal's own Fermi surface. That isn't the one that the free-electron formula would fit, nor the share that keeps its wavevector. The added resistivity times the thickness is for one such face on a film that is much thicker than the mean free path, and doesn't depend on that path. Both are means over the current's directions in the face, unless one is named. A point defect's cross-section is the rise in drift_lost over the flat bare face's, times the area for each defect. The atoms are frozen. Left out are roughness on scales beyond the cell, any conduction by surface states or by a covering layer itself, collisions while an electron lingers at the face, and a thin film's own quantised bands. This method missed its lab check. The main method differed from 14 measured rises in resistivity of thin single-crystal films, of 6 elemental metals, by a factor of 1.8 on average (all too low), with a guessed roughness or cover and the other face diffuse. In the one magnet it was over fourfold too low. It differed from 12 measured effects of covering or roughening a face by a factor of 2.0 on average, and on differences between one metal's covers did hardly better than predicting none. Nearly all of those measurements are from one laboratory. No compound has a firm check. Earlier calculations of scattering at faces missed too. For adsorbates in eight small cells, a cutoff of 570 eV, a thicker slab and a denser self-consistent mesh each moved drift_lost by at most 1.5%, four times the summed k-points by at most 3% (but one bare face's by 7%), and a deeper and finer relaxation by at most 6%. Cells 1.5 times as wide moved it by at most 3% for four rough faces and by +13% for an oxidised one, and raised four lone adsorbates' cross-sections by 0 to 23%. A smearing of 0.2 eV can itself change a face's reflections. Quantum wave packets, in tight-binding models fitted to DFT, were run on wide unrelaxed films 4 to 10 nm thick, with a lifetime of 15 fs. Their rise over the bulk's resistivity was the following multiple of this model's for the same finite film: 1.07 to 1.4 for rough Cu(111) and Cu(100), 1.4 to 1.6 for rough Rh(111), 1.6 to 2.4 for rough Mo(100), 0.8 to 0.9 for flat Cu(111), 1.2 to 1.3 for flat Rh(111), and 1.6 to 1.9 for flat Mo(100). On flat Cu(100) they gave a rise of 2 to 4%, where this model gives under 0.5%."], "members": [{"member": "flat and bare", "note": "In this cell the flat bare face is reconstructed, with its outermost atoms 0.30 Å rms off the crystal's period. It may differ in another cell or when warm.", "r²SCAN": 0.042, "PBEsol": 0.045, "LAK": 0.039}, {"member": "one adsorbed C in the cell", "note": "It has one in each 129 Å². In this cell the flat bare face is reconstructed, with its outermost atoms 0.30 Å rms off the crystal's period. It may differ in another cell or when warm. Even the face's atoms over 4.8 Å from the defect moved by 0.80 Å rms, so its cross-section may include a change of the whole cell's reconstruction, and not be a lone defect's.", "r²SCAN": 0.301, "PBEsol": 0.3, "LAK": 0.28}, {"member": "one adsorbed Cl in the cell", "note": "It has one in each 129 Å². In this cell the flat bare face is reconstructed, with its outermost atoms 0.30 Å rms off the crystal's period. It may differ in another cell or when warm.", "r²SCAN": 0.145, "PBEsol": 0.141, "LAK": 0.15}, {"member": "one adsorbed F in the cell", "note": "It has one in each 129 Å². In this cell the flat bare face is reconstructed, with its outermost atoms 0.30 Å rms off the crystal's period. It may differ in another cell or when warm.", "r²SCAN": 0.174, "PBEsol": 0.158, "LAK": 0.186}, {"member": "one adsorbed H in the cell", "note": "It has one in each 129 Å². In this cell the flat bare face is reconstructed, with its outermost atoms 0.30 Å rms off the crystal's period. It may differ in another cell or when warm.", "r²SCAN": 0.137, "PBEsol": 0.135, "LAK": 0.114}, {"member": "one adsorbed N in the cell", "note": "It has one in each 129 Å². In this cell the flat bare face is reconstructed, with its outermost atoms 0.30 Å rms off the crystal's period. It may differ in another cell or when warm.", "r²SCAN": 0.182, "PBEsol": 0.204, "LAK": 0.175}, {"member": "one adsorbed O in the cell", "note": "It has one in each 129 Å². In this cell the flat bare face is reconstructed, with its outermost atoms 0.30 Å rms off the crystal's period. It may differ in another cell or when warm.", "r²SCAN": 0.226, "PBEsol": 0.23, "LAK": 0.216}], "agreement": {"margin": 0.02, "all methods": {"on_each_member's_sign": {"agree": 7, "disagree": 0}, "on_each_pair's_order": {"agree": 18, "disagree": 0, "too_close_to_tell": 3}}, "PBEsol against r²SCAN": {"on_each_member's_sign": {"agree": 7, "disagree": 0}, "on_each_pair's_order": {"agree": 18, "disagree": 0, "too_close_to_tell": 3}, "mean_difference": 0.000857, "mean_absolute_difference_as_percent_of_the_mean_size": 4.3, "mean_absolute_difference_in_changes_between_members_as_percent_of_their_mean_size": 13.6}, "LAK against r²SCAN": {"on_each_member's_sign": {"agree": 7, "disagree": 0}, "on_each_pair's_order": {"agree": 19, "disagree": 0, "too_close_to_tell": 2}, "mean_difference": -0.00671, "mean_absolute_difference_as_percent_of_the_mean_size": 6.7, "mean_absolute_difference_in_changes_between_members_as_percent_of_their_mean_size": 16.5}}}]}